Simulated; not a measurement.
{"formula": "Ba5Re3O15Cl", "space_group": "P6_3cm", "property": "point defect", "of": {"defect": "interstitial Cl"}, "method": {"name": "r²SCAN supercell at one k-point, searched from several starting structures in PBEsol, relaxed in VASP, given its energies by single points in our DFT code, corrected for its size, and set against HSE06's band edges", "program": "VASP 6.6.1 for the supercells' structures, with our DFT code for their energies, our DFT code for the band edges and the permittivity, and pydefect 0.10.1 for the correction", "known_error": "This sort of defect wasn't checked systematically, but donors' levels deeper than 0.1 eV were 0.4 eV from measured ones on average, and anion vacancies' 0.6 eV; formation energies were 0.5 eV off for Schottky and Frenkel pairs, nearly all in halides, and a like calculation of neutral oxygen vacancies was 0.8 eV off. All those tests but the oxygen vacancies' had VASP's energies for the supercells, and not our DFT code's. The cells weren't relaxed again in our DFT code, which would usually change the energies only slightly. A capture's relaxation and emission peak are more sensitive to that."}, "notes": ["Charges from +1 to −1 were calculated, in a supercell of 96 atoms whose images lie 11.0 Å apart. There, at one mean-value k-point, away from Γ, VASP relaxed twelve defect structures with PBEsol, and then, with r²SCAN, the best at each charge that the defect held. A relaxation stops, often at its first step in the second functional, once it is predicted to gain under 4 meV more in the first or 8 meV in the second, and that gain is counted. One that runs out of steps may have up to 50 meV left. The size correction (after Kumagai and Oba) uses a static permittivity of 10.9 to 12.0 by axis.", "Cl₂ and O₂ are taken as no richer than at 1000 K and 1 bar, and all else is at 0 K.", "The remaining notes are on the crystal's structure and ground state.", "The gap in r²SCAN is typically 20 to 30% too narrow, by our tests."], "caution": "Some of these results are doubtful; see the notes after them.", "values": {"host_band_gap_eV": 4.1, "stable_charges": [1, 0, -1], "transition_levels": [{"charges": "+1/0", "above_valence_band_eV": 1.49, "below_conduction_band_eV": 2.61}, {"charges": "0/-1", "above_valence_band_eV": 1.91, "below_conduction_band_eV": 2.19}], "formation_energy_with_fermi_level_at_valence_band_top_eV": {"+1": 0.99, "0": 2.48, "-1": 4.39}, "formation_energy_with_fermi_level_in_mid_gap_eV": 2.34, "growth_for_these_energies": {"favours_the_defect": "most", "chemical_potentials_from_elements_at_0_K_eV": {"Cl": -1.5}, "in_equilibrium_with": ["O₂ gas at 1000 K and 1 bar", "solid BaReO₄Cl (structure by analogy)", "solid BaCl₂ from the Materials Project"]}, "opposite_growth": {"chemical_potentials_from_elements_at_0_K_eV": {"Cl": -4.38}, "in_equilibrium_with": ["solid BaRe₂O₈ (structure by analogy)", "solid Ba₁₁Re₄O₂₄ (structure by analogy)", "solid Ba₃Re₂O₉ from the Materials Project"], "adds_to_formation_energy_eV": 2.88}, "unpaired_electrons": {"+1": 0, "0": 1, "-1": 0}, "capture_of_a_carrier": {"charge_before": 0, "captures": "electron", "zero_phonon_line_eV": 2.19, "relaxation_energy_eV": 1.04, "mean_phonon_energy_meV": 31, "huang_rhys_factor": 34.1, "classical_barrier_to_nonradiative_capture_eV": 0.32, "emission_peak_if_radiative_eV": 1.15, "emission_width_at_300_K_eV": 0.58}}, "structure": {"cell": {"a": 10.963, "c": 7.811}, "sites": [["Ba", "4b", "1/3", "2/3", 0], ["Ba", "6c", 0.2632, 0, 0.2396], ["Re", "6c", 0.3916, 0, 0.7946], ["O", "6c", 0.2965, 0, 0.6165], ["O", "12d", 0.1304, 0.5527, 0.2551], ["O", "12d", 0.1316, 0.3897, 0.9353], ["Cl", "2a", 0, 0, 0.4565]], "relaxed_in": "r²SCAN", "starting_structure": "a calculated one from the Materials Project"}, "ground_state": {"method": "r²SCAN", "program": "our DFT code", "energy_above_hull_meV_per_atom": 0, "magnetic_order": "none"}, "notes_on_the_results": {"notes": ["Aligned by the mean electrostatic potential, HSE06's valence-band top lies 0.75 eV below r²SCAN's, and its conduction-band bottom 0.34 eV above r²SCAN's, whose gap is 3.01 eV with the supercell's settings. These values leave out spin–orbit coupling, which narrows the ground state's gap by 0.03 eV. Unless it is said below, a deep level stays put while those edges move, so its depth changes by that edge's shift.", "The formation energies and levels are from single points in our DFT code with r²SCAN, at the same k-point, on the structures that VASP relaxed: the perfect cell's and the defect's at charges of +1, 0 and −1. The elements' energies are our DFT code's too, as the chemical potentials are. The structures, the spins, the orbitals that decide which states count and the relaxation that follows a capture are VASP's. So are r²SCAN's own gap and band edges above, and the energy by which the perfect crystal traps a carrier, which therefore compares only roughly with the energies here.", "At a charge of −1, it has 3 Ba at 2.95 to 3.09 Å, 2 Cl at 2.98 to 3.14 Å and 3 O at 3.30 to 3.35 Å, and one Cl atom has moved 1.4 Å away from it. At a charge of 0, with one unpaired electron and 80% of the atoms' spin on two Cl, it has 2 Cl at 2.59 to 2.99 Å and 3 Ba at 3.09 to 3.13 Å, and one Cl atom has moved 1.2 Å away from it. At a charge of +1, it has 1 O at 1.76 Å and 1 Cl at 2.45 Å.", "From its element at 0 K, whatever else that would form, it costs 1.50 eV less.", "At a charge of 0 the defect can capture an electron from the conduction-band bottom, which frees 2.19 eV. The atoms then move, by 4.4 amu^½ Å in mass-weighted distance, and give 1.04 eV to phonons, so the emission peaks at 1.15 eV. Of that relaxation, 0.24 eV is the correction for the cell's size, mostly for the ions' polarisation beyond it. The motion and its forces are only those within the cell. By the forces that set off that motion, the phonons' mean energy is 31 meV, and so the Huang–Rhys factor is 34. That makes the band 0.42 eV wide at half its height in the cold, and 0.58 eV at 300 K. The two states' parabolas cross 0.32 eV up, which is the classical barrier to capture without light. Any error in HSE06's gap passes into these energies. Stiff modes rule the phonons' mean energy, so the Huang–Rhys factor is a lower bound. The electron is taken from its band's edge, though by this method it first traps itself in this crystal, by 0.84 eV, which would lower the zero-phonon line by as much. In our tests in GaN, this method's emission peaks were 0.15 to 0.9 eV too low.", "Each charge's spin was chosen at a k-point that splits degenerate levels, and in PBEsol unless another came close there, so a higher one may be the true one. Only its likeliest places were calculated, so a lower one may have been missed. Only the nearest neighbours are listed, so longer bonds may be left out. HSE06 often makes so wide a gap too narrow, by a few tenths of an eV or, in the widest, by over 2 eV, so levels may lie further from one edge or both than is given, and one just inside the true gap may be missed. The edges' error also passes into the formation energies of charged states, and of those with a shallow or localised carrier."]}, "run_times": {"this_property": ["Our DFT code, r²SCAN single point (48 atoms, 3×3×3 k-mesh): 29 s on 4 vCPUs (AMD EPYC 9R45).", "Our DFT code, HSE06 single point with band energies (48 atoms, 12 k-points, bands at 1 k-point): 3.5 min on 32 vCPUs (Intel Xeon).", "Our DFT code, r²SCAN single point with band energies (48 atoms, 36 k-points, bands at 4 k-points): 27 s on 16 vCPUs (Intel Xeon).", "Our DFT code, r²SCAN DFPT Γ-point phonons, permittivity and Born charges with their ground state (48 atoms, 3×3×3 k-mesh, further k-points of its own for the field's response): 11 s on one H100 GPU.", "pydefect, finite-size charge corrections, 14 runs: 2 to 3 s each on 4 vCPUs, summing to 39 s.", "Our DFT code, r²SCAN single point, 4 runs (1 k-point): from 31 s (96 atoms) to 77 s (97 atoms, spin-polarised) on 4 vCPUs (Intel Xeon), summing to 3.0 min.", "Its runs, timed or not, include those on the perfect crystal, and any on an element, but not those behind its hull of competing phases."]}}